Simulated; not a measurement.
{"formula": "Li4P2O8·4H2O", "space_group": "P2_1/c", "property": "spin–orbit splittings at the band edges", "method": {"name": "r²SCAN with spin–orbit coupling", "program": "dft", "known_error": "In our tests on 11 semiconductors with no atom heavier than tellurium, r²SCAN's split-off energies were typically 5% under the measured ones (in Carrier and Wei, arXiv:cond-mat/0403409), while its gaps are usually too narrow, and its spin splittings have had only one test against measurement (Sakano et al., arXiv:1205.3005)."}, "notes": ["The bands, and so the gap, were made self-consistent with spin–orbit coupling, with no atom moved.", "The crystal has an inversion, which with time reversal keeps every level twofold, so no band's spins are split.", "Coordinates of k are in the reciprocal axes of the conventional cell.", "The remaining notes are on the crystal's structure and ground state.", "The gap in r²SCAN is typically 20 to 30% too narrow, by our tests."], "structure": {"cell": {"a": 7.896, "b": 4.956, "c": 13.375, "beta": 112}, "sites": [["Li", "4e", 0.0069, 0.0561, 0.3222], ["Li", "4e", 0.3821, 0.5722, 0.2481], ["H", "4e", 0.2189, 0.0452, 0.5167], ["H", "4e", 0.2902, 0.4026, 0.4081], ["H", "4e", 0.2928, 0.6211, 0.9419], ["H", "4e", 0.483, 0.4889, 0.4187], ["P", "4e", 0.1831, 0.0499, 0.1503], ["O", "4e", 0.0664, 0.5719, 0.7056], ["O", "4e", 0.0958, 0.5482, 0.523], ["O", "4e", 0.1871, 0.1434, 0.6514], ["O", "4e", 0.2388, 0.0514, 0.4491], ["O", "4e", 0.3581, 0.5535, 0.3944], ["O", "4e", 0.3718, 0.5767, 0.6831]], "relaxed_in": "r²SCAN", "starting_structure": "a calculated one from the Materials Project"}, "values": {"r²SCAN_gap_without_the_coupling_eV": 4.63, "r²SCAN_gap_with_the_coupling_eV": 4.63, "valence_top_at": "zone-boundary point k = (0, 0.5, 0)", "conduction_bottom_at": "zone-boundary point k = (0.5, 0, 0)", "valence_spin_splitting_meV": 0, "valence_spin_splitting_coefficient_α_eV_Å": 0, "conduction_spin_splitting_meV": 0, "conduction_spin_splitting_coefficient_α_eV_Å": 0}, "ground_state": {"method": "r²SCAN", "program": "dft", "energy_above_hull_meV_per_atom": 62, "magnetic_order": "none"}, "notes_on_the_results": {"notes": ["Without the coupling, neither edge is a threefold level that lies clear of the other bands, so no split-off energy is given."]}, "run_times": {"this_property": ["r²SCAN+SOC single point with band energies (52 atoms, 18 k-points, with a search for the band edges over many further k-points): 34 s on 16 vCPUs (AMD EPYC)."]}}